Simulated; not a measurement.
{"formula": "C6H7NO3S", "space_group": "P2_1/c", "property": "electric field gradients and quadrupole couplings", "method": {"name": "r²SCAN+rVV10", "program": "dft", "known_error": "In our tests on 74 crystals, 83 quadrupole couplings of various elements lay typically 10% from the measured ones, and within 25% four times in five, though small ones can be far off."}, "notes": ["The gradients are for atoms at rest. Vzz is the tensor's principal value of largest size. A coupling is the size of eQVzz/h, for the isotope's tabulated quadrupole moment Q (Stone, IAEA, INDC(NDS)-0833, 2021). A site's number counts its element's sites in the structure's order.", "Our tests had no ²H, and no ¹⁴N in a molecule. Where water or a CH₃, NH₃ or NH₄ group turns, a measured coupling is an average, and can be far smaller.", "The remaining notes are on the crystal's structure and ground state.", "In a crystal of molecules, the gap in r²SCAN+rVV10 was typically 35 to 45% narrower than by G₀W₀ in our tests."], "caution": "Some of these results are doubtful; see the notes after them.", "values": {"sites": {"C1": {"Vzz_1e21_V_per_m2": 2.98, "asymmetry": 0.17}, "C2": {"Vzz_1e21_V_per_m2": -3.2, "asymmetry": 0.4}, "C3": {"Vzz_1e21_V_per_m2": 3.0, "asymmetry": 0.18}, "C4": {"Vzz_1e21_V_per_m2": -2.1, "asymmetry": 0.56}, "C5": {"Vzz_1e21_V_per_m2": 2.54, "asymmetry": 0.17}, "C6": {"Vzz_1e21_V_per_m2": 3.18, "asymmetry": 0.17}, "H1": {"Vzz_1e21_V_per_m2": 2.61, "asymmetry": 0.04, "isotope": "2H", "quadrupole_coupling_size_MHz": 0.181, "highest_NQR_line_MHz": 0.137}, "H2": {"Vzz_1e21_V_per_m2": 2.82, "asymmetry": 0.07, "isotope": "2H", "quadrupole_coupling_size_MHz": 0.195, "highest_NQR_line_MHz": 0.149}, "H3": {"Vzz_1e21_V_per_m2": 2.84, "asymmetry": 0.07, "isotope": "2H", "quadrupole_coupling_size_MHz": 0.196, "highest_NQR_line_MHz": 0.15}, "H4": {"Vzz_1e21_V_per_m2": 2.47, "asymmetry": 0.03, "isotope": "2H", "quadrupole_coupling_size_MHz": 0.17, "highest_NQR_line_MHz": 0.129}, "H5": {"Vzz_1e21_V_per_m2": 2.75, "asymmetry": 0.01, "isotope": "2H", "quadrupole_coupling_size_MHz": 0.19, "highest_NQR_line_MHz": 0.143}, "H6": {"Vzz_1e21_V_per_m2": 2.87, "asymmetry": 0.07, "isotope": "2H", "quadrupole_coupling_size_MHz": 0.199, "highest_NQR_line_MHz": 0.153}, "H7": {"Vzz_1e21_V_per_m2": 2.92, "asymmetry": 0.03, "isotope": "2H", "quadrupole_coupling_size_MHz": 0.202, "highest_NQR_line_MHz": 0.153}, "O1": {"Vzz_1e21_V_per_m2": 12.4, "asymmetry": 0.1, "isotope": "17O", "quadrupole_coupling_size_MHz": 7.66, "highest_NQR_line_MHz": 2.29}, "O2": {"Vzz_1e21_V_per_m2": 12.5, "asymmetry": 0.13, "isotope": "17O", "quadrupole_coupling_size_MHz": 7.73, "highest_NQR_line_MHz": 2.31}, "O3": {"Vzz_1e21_V_per_m2": 12.2, "asymmetry": 0.13, "isotope": "17O", "quadrupole_coupling_size_MHz": 7.55, "highest_NQR_line_MHz": 2.26}, "N": {"Vzz_1e21_V_per_m2": 2.68, "asymmetry": 0.29, "Vzz_axis": "towards a neighbouring C", "isotope": "14N", "quadrupole_coupling_size_MHz": 1.32, "highest_NQR_line_MHz": 1.09}, "S": {"Vzz_1e21_V_per_m2": -0.96, "asymmetry": 0.92, "isotope": "33S", "quadrupole_coupling_size_MHz": 1.62, "highest_NQR_line_MHz": 0.916}}}, "structure": {"cell": {"a": 5.726, "b": 7.367, "c": 15.695, "beta": 95.15}, "sites": [["C", "4e", 0.0934, 0.2029, 0.4487], ["C", "4e", 0.1116, 0.2292, 0.6014], ["C", "4e", 0.1082, 0.6918, 0.403], ["C", "4e", 0.1288, 0.7186, 0.5561], ["C", "4e", 0.2136, 0.1755, 0.5285], ["C", "4e", 0.2292, 0.6665, 0.4826], ["H", "4e", 0.127, 0.2078, 0.7322], ["H", "4e", 0.1739, 0.1648, 0.3914], ["H", "4e", 0.1829, 0.6471, 0.3457], ["H", "4e", 0.3295, 0.0844, 0.6886], ["H", "4e", 0.3584, 0.1849, 0.1957], ["H", "4e", 0.3858, 0.1133, 0.5342], ["H", "4e", 0.4001, 0.6036, 0.4869], ["O", "4e", 0.1225, 0.6407, 0.7172], ["O", "4e", 0.4135, 0.6399, 0.1766], ["O", "4e", 0.4595, 0.5413, 0.6457], ["N", "4e", 0.2421, 0.2084, 0.6849], ["S", "4e", 0.2924, 0.6872, 0.6564]], "relaxed_in": "r²SCAN+rVV10", "starting_structure": "a measured one from the Crystallography Open Database"}, "ground_state": {"method": "r²SCAN+rVV10", "program": "dft", "energy_above_hull_meV_per_atom": 181, "magnetic_order": "none"}, "notes_on_the_results": {"notes": ["By Löwdin's projections, N's p orbital along the axis of Vzz holds 1.26 electrons, and the two across it 1.42 each on average. These counts move charge from anions to cations, so they compare only between sites with like neighbours, and to about 0.03 electron. In our tests an imbalance of under 0.2 electron followed the gradient poorly.", "Where the asymmetry is near 1, Vzz's sign and axis say little."]}, "run_times": {"this_property": ["r²SCAN+rVV10 single point with electric field gradients (72 atoms, 60 k-points): 11 s on 16 vCPUs (AMD EPYC).", "r²SCAN+rVV10 single point (72 atoms, 60 k-points): 43 s on 16 vCPUs (Intel Xeon).", "Together these used 14 vCPU-minutes."]}}